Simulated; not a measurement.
{"formula": "KLiPuBr5", "space_group": "C2/c", "property": "electric field gradients and quadrupole couplings", "method": {"name": "r²SCAN+U (U = 1 eV on Pu)", "program": "dft", "known_error": "In our tests on 74 crystals, none a known magnet or with a U, 83 quadrupole couplings lay typically 10% from the measured ones, but small ones can be far off, and in four salts with nearly degenerate d orbitals Fe's Mössbauer splittings were mostly 1.6 to 3 times too large."}, "notes": ["The gradients are for atoms at rest. Vzz is the tensor's principal value of largest size. A coupling is the size of eQVzz/h, for the isotope's tabulated quadrupole moment Q (Stone, IAEA, INDC(NDS)-0833, 2021). A site's number counts its element's sites in the structure's order.", "Spin–orbit coupling is left out, which can move the gradients at and beside Pu. In our tests it moved some heavy elements' by next to nothing, and Bi's in Bi₂Se₃ by over half.", "The gradients are those of the magnetic state, whose order, uneven filling of the orbitals or slight distortion can give a site a gradient or an asymmetry that the structure's symmetry forbids. Where it makes a site's atoms differ, the largest is given. An NQR line leaves out the hyperfine field of that order, which would split it.", "The remaining notes are on the crystal's structure and ground state.", "With spin–orbit coupling a gap in r²SCAN+U is usually too narrow, so it needn't be nearer the real one than the gap without.", "r²SCAN+U can choose the wrong magnetic order, or give one to a crystal that really has none."], "caution": "The crystal's structure or ground state is in some doubt; see the notes after the results.", "structure": {"cell": {"a": 9.257, "b": 12.662, "c": 10.548, "beta": 112.93}, "sites": [["K", "4e", 0, 0.3605, 0.25], ["Li", "4e", 0, 0.6906, 0.25], ["Pu", "4a", 0, 0, 0], ["Br", "4e", 0, 0.0974, 0.25], ["Br", "8f", 0.1261, 0.1996, 0.6228], ["Br", "8f", 0.1837, 0.4314, 0.9386]], "relaxed_in": "r²SCAN+U (U = 1 eV on Pu)", "starting_structure": "a calculated one from the Alexandria database"}, "values": {"sites": {"K": {"Vzz_1e21_V_per_m2": 1.92, "asymmetry": 0.34, "isotope": "39K", "quadrupole_coupling_size_MHz": 2.8, "highest_NQR_line_MHz": 1.43}, "Li": {"Vzz_1e21_V_per_m2": 0.024, "asymmetry": 0.46, "isotope": "7Li", "quadrupole_coupling_size_MHz": 0.023, "highest_NQR_line_MHz": 0.012}, "Pu": {"Vzz_1e21_V_per_m2": null}, "Br1": {"Vzz_1e21_V_per_m2": 9.81, "asymmetry": 0.79, "Vzz_axis": "along c", "isotope": "79Br", "quadrupole_coupling_size_MHz": 73.2, "highest_NQR_line_MHz": 40.2}, "Br2": {"Vzz_1e21_V_per_m2": 8.87, "asymmetry": 0.33, "Vzz_axis": "at 44° to its shortest bond (to Li)", "isotope": "79Br", "quadrupole_coupling_size_MHz": 66.2, "highest_NQR_line_MHz": 33.7}, "Br3": {"Vzz_1e21_V_per_m2": 9.59, "asymmetry": 0.16, "Vzz_axis": "towards a neighbouring Pu", "isotope": "79Br", "quadrupole_coupling_size_MHz": 71.6, "highest_NQR_line_MHz": 35.9}}}, "ground_state": {"method": "r²SCAN+U", "program": "dft", "energy_above_hull_meV_per_atom": 32, "magnetic_order": "ferromagnetic", "kind_of_order_is_decided_in_this_method": false}, "notes_on_the_results": {"notes": ["In 10²¹ V/m², Vzz comes out as +15.9 (asymmetry 0.23) at Pu. That isn't given as a value, since the f shell may be partly filled, and this calculation can't be relied on for which of its orbitals are filled.", "By Löwdin's projections, Br1's p orbital along the axis of Vzz holds 1.72 electrons, and the two across it 1.83 each on average; Br2's p orbital along the axis of Vzz holds 1.78 electrons, and the two across it 1.88 each on average; Br3's p orbital along the axis of Vzz holds 1.78 electrons, and the two across it 1.88 each on average. These counts move charge from anions to cations, so they compare only between sites with like neighbours, and to about 0.03 electron. In our tests an imbalance of under 0.2 electron followed the gradient poorly.", "The remaining notes are on the crystal's structure and ground state.", "The ground state's moments on plutonium are the spins alone, without the orbital moments that spin–orbit coupling brings. The real moments on plutonium, and their order, may be quite different, or they may vanish.", "The magnetic order is undecided, since the lowest states are too close to rank with confidence.", "The electrons with a U may settle in several states, and this is the lowest that a search found in this cell."]}, "run_times": {"this_property": ["r²SCAN+U single point with electric field gradients (16 atoms, 96 k-points, spin-polarised): 2.1 min on 16 vCPUs (Intel Xeon).", "r²SCAN+U single point (16 atoms, 96 k-points, spin-polarised): 1.8 min on 16 vCPUs (Intel Xeon).", "Together these used 61 vCPU-minutes."]}}